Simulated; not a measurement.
{"material": "amorphous Hf₈₀Al₂₀ oxynitride with 48% N", "nominal_atomic_percent": {"Al": 7.9, "Hf": 31.59, "N": 29.04, "O": 31.46}, "how_its_cells_were_made": "The learned potential PET-MAD-S 1.6 cooled 6 melts of about 102 atoms (starting temperature 4200 to 4500 K) at 93 to 300 K/ps, with its pressure corrected to DFT's, to 45% of their starting temperature, and then to 300 K in a few ps. VASP, in r²SCAN+rVV10 without spin, then relaxed each glass's atoms and volume at 0 K. Springs kept the hot anions from pairing. So fast a quench leaves more disorder than a real glass has, and the composition may really crystallise or unmix.", "cell": "Number 2 of 6. One cell's values scatter about the glass's.", "atoms_in_the_cell": {"Al": 8, "Hf": 30, "N": 28, "O": 30}, "structure": {"method": "A learned potential's quench, last relaxed in r²SCAN+rVV10 by our DFT code.", "cubic_cell_side_angstrom": 10.716, "positions_angstrom": {"Al": [[3.52, 1.12, 9.77], [6.25, 6.53, 10.56], [4.05, 4.23, 10.0], [9.83, 8.09, 10.47], [9.32, 0.21, 9.45], [10.15, 5.6, 3.86], [9.92, 8.65, 7.62], [3.81, 6.98, 0.77]], "Hf": [[8.35, 7.04, 2.21], [1.0, 4.71, 1.41], [9.2, 2.55, 1.27], [10.41, 10.59, 4.62], [6.62, 4.38, 7.63], [3.39, 4.95, 3.47], [4.18, 2.52, 6.93], [1.73, 0.02, 7.47], [8.5, 10.28, 1.94], [8.82, 8.02, 5.14], [6.06, 4.04, 4.48], [1.81, 7.81, 5.77], [5.48, 7.32, 4.4], [7.94, 1.52, 6.85], [3.02, 10.46, 4.42], [6.24, 4.08, 1.4], [9.03, 2.91, 4.26], [8.71, 4.87, 9.96], [6.69, 7.37, 7.46], [5.57, 9.97, 5.98], [3.38, 2.21, 1.79], [4.45, 8.86, 9.2], [10.4, 5.24, 6.93], [5.17, 9.46, 2.02], [1.41, 7.07, 9.01], [1.09, 2.8, 9.33], [1.03, 10.57, 10.61], [3.8, 5.63, 6.77], [6.43, 1.33, 10.39], [1.37, 7.89, 2.25]], "N": [[10.36, 3.65, 10.71], [4.74, 9.26, 4.17], [6.63, 0.21, 1.37], [4.07, 3.91, 5.39], [2.5, 6.15, 1.92], [3.38, 6.67, 4.91], [5.42, 8.17, 0.12], [1.02, 8.59, 7.77], [7.62, 5.73, 0.88], [1.43, 9.12, 4.04], [4.53, 4.28, 8.21], [0.26, 0.72, 8.85], [2.14, 1.46, 0.3], [1.76, 6.04, 7.27], [7.6, 3.11, 0.07], [6.12, 5.68, 6.12], [10.51, 6.43, 2.23], [6.85, 8.28, 5.59], [9.66, 9.64, 6.17], [7.44, 3.36, 3.02], [0.75, 8.56, 0.39], [9.66, 0.56, 0.53], [4.87, 5.43, 0.42], [4.71, 2.57, 0.09], [9.24, 9.11, 3.47], [7.02, 5.95, 8.97], [2.77, 1.78, 8.2], [2.09, 3.55, 2.65]], "O": [[8.56, 8.51, 0.84], [3.11, 7.33, 9.87], [5.48, 5.6, 3.29], [6.04, 9.31, 7.88], [9.25, 9.16, 9.16], [3.36, 8.55, 1.68], [9.58, 1.59, 5.69], [6.11, 2.28, 7.6], [2.68, 10.09, 9.35], [7.06, 0.43, 5.59], [3.69, 0.44, 2.63], [8.44, 6.21, 4.07], [4.77, 3.38, 2.82], [3.12, 9.42, 6.38], [10.15, 4.37, 5.18], [8.75, 4.29, 7.97], [0.05, 6.79, 5.17], [6.52, 8.02, 2.69], [4.31, 0.89, 5.69], [4.98, 0.14, 9.65], [7.88, 0.89, 8.82], [10.09, 3.87, 2.73], [2.25, 4.3, 10.27], [4.63, 7.3, 7.74], [1.44, 0.65, 5.54], [9.4, 1.19, 3.09], [7.53, 3.29, 5.78], [10.18, 6.48, 9.67], [9.01, 7.14, 7.15], [0.54, 3.69, 7.73]]}}, "density": {"method": "The volume that VASP's r²SCAN+rVV10 gave after the learned potential's quench.", "known_error": "It was 4% from the measured density (root mean square) in 45 oxide glasses and dense films.", "g_per_cm3": 8.69}, "thermal_conductivity": {"method": "Calculated by the harmonic theory of Allen and Feldman, in r²SCAN+rVV10 without spin, by our plane-wave PAW DFT code. That relaxed the cell's atoms again at its volume, to 0.003 eV/Å, and found its force constants by perturbation theory, at 500 eV and Γ. They were interpolated to 4×4×4 wavevectors, with the long-ranged forces of the Born charges. A mode's diffusivity sums its couplings to the others by the heat flux, and we gave that sum's delta function a Gaussian's standard deviation of 1.3 meV, which is four spacings of the lower half of the modes. The modes have Bose–Einstein statistics, and the structure is frozen at every temperature. Anharmonicity, the long free paths of sound waves, any electrons' heat and a film's interfaces are left out.", "known_error": "It usually reads low, and it failed its check on films. For about 55 bulk oxide glasses at room temperature, it gave a median 0.8 of the measured value, and 0.65 to 1.1 for eight in ten. About a quarter of those were measured as diffusivities, which we multiplied by our own heat capacities. For 19 oxide and nitride films the median was 0.8 too, but that range was 0.5 to 1.6, and it predicted the changes between one laboratory's films no better than assuming none. In–Zn and In–Ga–Zn oxides read 0.45 to 0.75, and no oxide of Hf or Zr could be checked. Other temperatures are nearly unchecked, and the cold values can be much lower still, as Si₃N₄'s was at 100 K.", "at_300_k_w_per_m_k": 0.729, "along_x_y_and_z_at_300_k_w_per_m_k": [0.68, 0.755, 0.752], "by_temperature_w_per_m_k": {"100 K": 0.347, "150 K": 0.476, "200 K": 0.583, "250 K": 0.667, "300 K": 0.729, "400 K": 0.81, "500 K": 0.857, "600 K": 0.885}}, "dielectric_response": {"method": "Perturbation theory in r²SCAN+rVV10 by our DFT code, on a shifted 2×2×2 mesh, with the ions' part from the harmonic modes at Γ. One soft mode can dominate that part in a cell.", "known_error": "These weren't themselves checked against measurements. In 356 oxide cells both constants were a median 2% above those of a method in VASP, whose static constant erred by about 25% against measured oxides. That one was 1.6 to 1.8 times too high for five of nine films with much La or Zr, and only 0.4 to 0.6 of the four highest measured constants, those of Nb₂O₅, SrTa₂O₆, LaLuO₃ and a bismuth borate.", "electronic_dielectric_constant": 5.38, "static_dielectric_constant": 19.2, "mean_born_charges_e": {"Al": 2.77, "Hf": 4.73, "N": -3.13, "O": -2.54}}, "notes_on_the_results": {"remarks": ["1 of the 6 melts showed Bragg peaks at first, and ended amorphous only when cooled again, faster."]}, "run_times": ["r²SCAN+rVV10 relaxation, perturbation theory with a field and Allen–Feldman sums in our DFT code (96 atoms): 850 s on 16 vCPUs (AMD EPYC)."]}